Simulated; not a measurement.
{"formula": "BaCu2GaGe", "space_group": "P4/nmm", "property": "plasma frequency and Fermi velocity", "method": {"name": "r²SCAN", "program": "The DFT code and BoltzTraP2 26.3.1", "known_error": "In our tests on 28 metals, its plasma frequencies missed the measured ones by 13% in the median and were mostly too high, most of all in the magnets Fe and FeSn, at 1.7 and 2.6 times the measured."}, "notes": ["BoltzTraP2 interpolated the bands from 1650 irreducible k-points. The sums over the Fermi surface are at 300 K, without spin–orbit coupling. The plasma frequency is Drude's, unscreened. All electrons are taken to have one mean free path λ, which isn't calculated. Correlations that make electrons heavier are left out."], "structure": {"origin_choice": 2, "cell": {"a": 4.375, "c": 10.508}, "sites": [["Ba", "2c", 0.25, 0.25, 0.2446], ["Cu", "2a", 0.75, 0.25, 0], ["Cu", "2c", 0.25, 0.25, 0.6248], ["Ga", "2b", 0.75, 0.25, 0.5], ["Ge", "2c", 0.25, 0.25, 0.8832]], "relaxed_in": "r²SCAN", "starting_structure": "a calculated one from the Open Quantum Materials Database"}, "values": {"plasma_frequency_eV": 4.46, "rms_fermi_velocity_1e5_m_per_s": 5.3, "resistivity_times_mean_free_path_1e-16_ohm_m2": 14.1, "lowest_plasma_frequency_eV": 3.22, "highest_plasma_frequency_eV": 4.96, "resistivity_times_mean_free_path_along_best_axis_1e-16_ohm_m2": 11.4, "resistivity_times_mean_free_path_along_worst_axis_1e-16_ohm_m2": 26.2}, "ground_state": {"method": "r²SCAN", "program": "dft", "energy_above_hull_meV_per_atom": 103, "magnetic_order": "none"}, "notes_on_the_results": {"notes": ["The plasma frequency is 4.96 eV in the ab plane and 3.22 along c, with a root mean square of 4.46. On their own k-mesh, these sums have 0.54 states per eV and atom at the Fermi level.", "The resistivity times λ is 11.4 × 10⁻¹⁶ Ω m² in the ab plane and 26.2 along c, with a harmonic mean of 14.1."]}, "run_times": {"this_property": ["r²SCAN single point with band energies (10 atoms, 256 k-points, bands at 50 k-points): 30 s on 4 vCPUs (Intel Xeon).", "r²SCAN single point with band energies, 9 runs (10 atoms, 256 k-points): from 10 s (bands at 252 k-points) to 49 s (bands at 660 k-points) on 16 vCPUs, summing to 3.9 min.", "BoltzTraP2, band interpolation and Boltzmann transport, 5 runs (10 atoms): from 6 s (6 bands, 50 irreducible k-points) to 21 s (7 bands, 1,650 irreducible k-points) on 4 vCPUs, summing to 48 s.", "Together these used 67 vCPU-minutes."]}}